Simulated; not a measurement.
{"title": "Selective deposition: binding and first reactions of Ru(tmm)(CO)₃ [tricarbonyl(trimethylenemethane)ruthenium] on amorphous Si₃N₄ with 4.3 F and 4.3 NH per nm²", "notation": "A star marks what is bound to the surface. ·H marks a molecule or ligand that has taken up a hydrogen. tmm is trimethylenemethane and CO is carbonyl.", "series": [{"series": "Selective deposition: Ru(tmm)(CO)₃ [tricarbonyl(trimethylenemethane)ruthenium] on each surface", "what_changes": "the surface"}, {"series": "Selective deposition: each precursor on amorphous Si₃N₄ with 4.3 F and 4.3 NH per nm²", "what_changes": "the precursor"}], "method": {"slab": "The slab was cut from a glass that learned NEP potentials quenched from the melt, and that r²SCAN+rVV10 relaxed to zero stress. Its lower part is held, and the cut bonds there are capped with H. The learned PET-MAD-S 1.6 annealed both the glass and the slab's top, and r²SCAN+rVV10 then chose among several forms. For this record DFT relaxed all but the 39 held atoms of the slab's 95 (Si₃₁N₄₁H₁₈F₅), in a periodic cell of 10.73 by 10.87 Å at 87° (1.16 nm²) that is 30 Å high.", "dft": "Plane-wave PAW DFT, with a cutoff of 570 eV (around which the plane waves fade out), the Γ point alone, Gaussian smearing of 0.01 eV and a dipole correction. Each gas is one molecule in a box, at the same cutoff. Structures were converged on r²SCAN+rVV10's own forces, to 0.03 eV/Å unless a doubt says otherwise, by our optimiser, in which a learned potential only chooses the next point. Each energy is then a single point with a search for lower electronic states, magnetic ones included. The values in HSE06-D3(BJ), optB88-vdW, rev-vdW-DF2 and ωB97M-V are such single points on r²SCAN+rVV10's structures, and not those methods' own minima or saddles.", "search_for_poses": "Poses of the whole molecule were proposed by the learned potential PET-MAD-S 1.6.0 and another learned potential, from 240 starts and by brief heating. DFT relaxed 6 of the lowest. The bound state is the lowest that stayed whole, of those and of the reactions' own starts, and a lower one may exist.", "search_for_reactions": "The sorts of reaction were chosen by rule, from the molecule's groups and the face's sites. Each was searched with the potential PET-MAD (PET-MAD-S 1.6, learned from r²SCAN without spin), with D3(BJ) added, from many docked starts at a few sites of each kind and from the lowest poses, by climbing from half-made bonds and by driving them. A second search with a learned potential proposed further paths. DFT followed the likeliest paths of the likeliest sorts, going by their tops and by how firmly their products are held. A product is its own path's, and a lower one may lie at another site. A saddle has a negative curvature in DFT, and was followed down on both sides. No barrier was searched for between the gas, the bound state and a path's own start. A lower path, or another reaction altogether, may exist.", "warnings": "The optimiser's points go through the program's interface for dynamics, which can warn of a trajectory's energy whenever the search jumps to an unrelated structure. A real change of electronic state at a given structure shows against its single point, and is then listed as a doubt.", "states": "All of these are r²SCAN+rVV10's, unless a key names another method. An atom's number is its place in the cell, and a bonded neighbour is any atom within about 1.3 times the sum of the covalent radii, which at a saddle can be a mere contact. Energies count from the surface before the step, with any arriving gas far away. An imaginary wavenumber is from DFT's curvature along a direction that the optimiser's model gave, so its size is a lower limit. A slab's gap and edges are those of the whole thin slab at its k-points, surface states and underside included, so they aren't the material's own. Where a molecule has no bound empty level, its LUMO is a state of its box. The dipole is the whole cell's, and is positive where its positive end is on top. Lists of vibrations hold the other atoms still, and so can give a smaller imaginary one. Positions are those of the molecule and the atoms that hold it, with the vacuum along +z."}, "known_errors": ["This method's transition states missed our check against measurements: r²SCAN+rVV10 put 18 of 19, mostly of small molecules on silicon and metals, lower against the gas than experiments do, and was off by 0.38 eV on average (76% of their mean size, or 3.7 decades in a rate at 250 °C), and rev-vdW-DF2 by 0.30 eV (59%). A second check judged r²SCAN+rVV10's mean errors by pass marks that we fixed beforehand. Its measurements are mostly of small molecules, and its desorptions mostly of weakly bound ones, near 200 K. The 55 free-energy barriers to desorption from metals were 22% off, mostly too high, which passes, but is no better than guessing one value for all (rev-vdW-DF2 was 30% off, mostly too low, and misses). Without Au and Ag r²SCAN+rVV10's error is 32%, which would miss. The 31 on bare oxides and graphite were 18% off, which passes (rev-vdW-DF2 was 29% off, and misses). The 20 prefactors of desorption were 1.5 decades off, mostly too high, which only just passes, but is no better than guessing one value for all. The 16 free-energy barriers to a first reaction on metals were 26% off, mostly too low, which misses (rev-vdW-DF2 was 26% off, mostly too low, and misses). The 14 free-energy barriers to a layer's decomposition on metals were 51% off, mostly too high, which misses, and is no better than guessing one value for all (rev-vdW-DF2 was 50% off, and misses). The worst was four times too high, in a perfect layer that left its fragments no free site, and 3 more layers gave no value. The 10 chances that a precursor reacts at a collision were 4.2 decades off, too high in 8, which misses, and is no better than guessing one value for all (rev-vdW-DF2 was 4.0 decades off, too high in 8, and misses). About half of those references are our estimates from the dose that saturates a face, whereas the calculation is for its best site. The 12 chances that H₂ or CH₄ reacts at a collision with a metal were 1.6 decades off, too high in 12, which passes (rev-vdW-DF2 was 1.0 decades off, too high in 10, and passes). The 43 full layers' densities were 27% off, which misses. On metals the outcome was right for 42 of 43 molecules that react on heating, and 18 of 27 that leave whole, which misses. Another 5 of its slowest cases hadn't ended. No rate was checked for a precursor of Mo, Ru or Hf, on a native oxide, or for any precursor on a layer.", "In r²SCAN+rVV10, 39 bound states moved by 0.02 eV on average (1% of the binding), and by 0.2 eV at most. The tops of 34 fastest reactions moved by 0.11 eV (11% of the barrier): four were lower by 0.1 to 0.5 eV, and three were higher, the worst by 0.8 and 1.2 eV. Once a slower reaction's top fell by 0.5 eV, which made it the fastest. Both searches share their potentials and their rules for sites, so they can miss the same path.", "Outside the rates, energies are electronic ones, extrapolated to no smearing, with no zero-point, thermal or entropy terms and no spin–orbit coupling. They hold for this slab and coverage, and the slab's size wasn't varied for this case.", "The face is one ideal slab, without steps, defects or impurities other than any that its description names, and it carries one such molecule in each cell.", "These are calculated steps on ideal slabs, and no forecast of whether or where a film grows, even where the methods agree. A rule that we built on such steps called 22 of 50 published cases of selective deposition rightly (44%), where always saying “no selectivity” gets 25.", "The fluorinated Si₃N₄ slab isn't in its lowest form. The values here count from the slab as it was prepared, unless they say otherwise."], "doubts": ["This is one patch of 1.2 nm² of one glass, whose sites differ from each other and from other patches'. Its top has tetrahedra that share an edge, which may be unusually reactive."], "binding": {"value": {"quantity": "adsorption energy, which is negative where it binds. With its sign turned it's the barrier to desorption, if none lies in the way of adsorption", "eV": {"r²SCAN+rVV10": -0.68, "HSE06-D3(BJ)": -0.77, "optB88-vdW": -0.82, "rev-vdW-DF2": -0.59, "ωB97M-V": -0.73}, "agreement": "The slab's 5 methods with dispersion agree on the sign, and span 0.23 eV, or 34% of r²SCAN+rVV10's value."}, "relaxed_poses_above_the_lowest_in_r²SCAN+rVV10_eV": "0.00, 0.00, 0.00, 0.01, 0.01, 0.46 (it reacted). These are the relaxations' own energies, before any search for a lower magnetic state.", "held_by": "1 hydrogen bond between its O and the face's H", "shortest_distances_Å": {"its O to the face's H": 2.23}, "states": {"the surface alone": {"bonded_neighbours_Å": {"H90": "N72 1.01", "F93": "Si63 1.60"}, "bader_charges_e": {"H90": 0.41, "F93": -0.88}, "gap_eV": {"r²SCAN+rVV10": 4.07, "HSE06-D3(BJ)": 4.98}, "band_edges_from_the_vacuum_eV": {"r²SCAN+rVV10": {"highest_filled": -6.24, "lowest_empty": -2.17}, "HSE06-D3(BJ)": {"highest_filled": -6.92, "lowest_empty": -1.94}}, "dipole_e_Å": -0.63}, "the free molecule": {"bonded_neighbours_Å": {"Ru96": "C109 1.91, C107 1.91, C111 1.91, C98 2.08, C97 2.24, C100 2.24, C99 2.24", "H103": "C99 1.08", "O112": "C111 1.14"}, "bader_charges_e": {"Ru96": 0.9, "H103": 0.03, "O112": -1.19}, "homo_lumo_gap_eV": {"r²SCAN+rVV10": 5.03, "HSE06-D3(BJ)": 5.85}}, "the bound molecule": {"bonded_neighbours_Å": {"H90": "N72 1.01", "F93": "Si63 1.60", "Ru96": "C107 1.91, C111 1.91, C109 1.92, C98 2.08, C99 2.23, C97 2.25, C100 2.25", "H103": "C99 1.08", "O112": "C111 1.15"}, "bader_charges_e": {"H90": 0.43, "F93": -0.88, "Ru96": 0.9, "H103": 0.05, "O112": -1.2, "sum over the atoms from the gas": 0.02}, "gap_eV": {"r²SCAN+rVV10": 4.08, "HSE06-D3(BJ)": 5.01}, "dipole_e_Å": -0.65}}, "vibrations": {"method": "r²SCAN+rVV10, harmonic, with imaginary wavenumbers written as negative", "moving_atoms": "C7H6O3Ru", "zero_point_energy_less_the_reactants_eV": 0.02, "wavenumbers_per_cm": [3245, 3225, 3222, 3142, 3130, 3125, 2107, 2044, 2014, 1504, 1494, 1484, 1375, 1365, 1052, 1046, 993, 970, 929, 907, 898, 849, 826, 796, 776, 569, 558, 553, 487, 483, 477, 475, 468, 442, 439, 433, 398, 361, 347, 128, 112, 105, 96, 89, 82, 54, 46, 39, 31, 22, 16]}, "positions_Å": "Si63 1.42 4.24 12.34; N72 0.85 8.81 13.88; H90 0.92 8.16 14.65; F93 1.37 4.92 13.79; Ru96 4.29 6.32 16.66; C97 6.19 5.17 16.32; C98 5.04 4.65 15.66; C99 4.54 5.48 14.61; C100 4.04 4.09 16.51; H101 6.56 4.66 17.20; H102 6.92 5.71 15.74; H103 3.58 5.24 14.15; H104 5.25 6.03 14.00; H105 3.09 3.79 16.07; H106 4.34 3.55 17.40; C107 4.95 8.06 16.24; O108 5.36 9.08 15.92; C109 4.44 6.44 18.57; O110 4.55 6.48 19.70; C111 2.43 6.72 16.55; O112 1.30 6.91 16.46"}, "reactions": [{"sort": "addition of the face's N–H to its tmm ligand and its Ru", "equation": "N–H* + Ru(tmm)(CO)₃ → N–Ru(CO)₃(tmm·H)*", "reacting_bonds": {"where_the_path's_search_began": "at an NH bonded to two Si, with that group's own hydrogen", "bonds_to_form": ["H90–C97", "Ru96–N72"], "bonds_to_break": ["N72–H90"], "bonds_free_to_break_or_stay": ["Ru96–C97"]}, "outcome": "Two saddles were found on the path. DFT relaxed another start to a lower form of the product than the path's end, and that gives the reaction energy. No way to it was joined.", "doubts": ["Some of these results are doubtful; see the notes after them."], "values": [{"quantity": "barrier, from the bound molecule to the highest saddle", "eV": {"r²SCAN+rVV10": 1.45, "HSE06-D3(BJ)": 1.52, "optB88-vdW": 1.39, "rev-vdW-DF2": 1.41, "ωB97M-V": 1.67}, "agreement": "The slab's 5 methods with dispersion span 0.28 eV, or 19% of r²SCAN+rVV10's value."}, {"quantity": "energy of the highest saddle, from the reactants apart", "eV": {"r²SCAN+rVV10": 0.77, "HSE06-D3(BJ)": 0.75, "optB88-vdW": 0.57, "rev-vdW-DF2": 0.81, "ωB97M-V": 0.94}, "agreement": "The slab's 5 methods with dispersion agree on the sign, and span 0.37 eV, or 48% of r²SCAN+rVV10's value."}, {"quantity": "reaction energy with all the products on the surface, from the reactants apart", "eV": {"r²SCAN+rVV10": -0.64, "HSE06-D3(BJ)": -0.7, "optB88-vdW": -0.75, "rev-vdW-DF2": -0.51, "ωB97M-V": -0.74}, "agreement": "The slab's 5 methods with dispersion agree on the sign, and span 0.24 eV, or 38% of r²SCAN+rVV10's value."}], "states": [{"state": "the path's start", "is": "a minimum", "energy_eV": -0.58, "lengths_Å": {"H90–C97": 3.02, "Ru96–N72": 4.35, "N72–H90": 1.01, "Ru96–C97": 2.25}, "bonded_neighbours_Å": {"N72": "H90 1.01, Si69 1.73, Si59 1.74", "H90": "N72 1.01", "Ru96": "C107 1.90, C109 1.91, C111 1.91, C98 2.08, C99 2.24, C100 2.24, C97 2.25", "C97": "H101 1.08, H102 1.08, C98 1.43, Ru96 2.25"}, "bader_charges_e": {"N72": -1.98, "H90": 0.41, "Ru96": 0.9, "C97": -0.16, "sum over the atoms from the gas": 0.0}, "gap_eV": {"r²SCAN+rVV10": 4.05, "HSE06-D3(BJ)": 4.98}, "dipole_e_Å": -0.41}, {"state": "saddle 1", "is": "a saddle", "energy_eV": 0.77, "lengths_Å": {"H90–C97": 2.06, "Ru96–N72": 2.86, "N72–H90": 1.03, "Ru96–C97": 3.21}, "angles_deg": {"N72–H90–C97": 168, "Ru96–C97–H90": 58, "H90–N72–Ru96": 73, "C97–Ru96–N72": 61}, "imaginary_wavenumber_per_cm": 69, "bonded_neighbours_Å": {"N72": "H90 1.03, Si69 1.76, Si59 1.77", "H90": "N72 1.03", "Ru96": "C111 1.83, C109 1.93, C107 1.94, C99 2.19, C100 2.19, C98 2.33", "C97": "H102 1.08, H101 1.08, C98 1.37"}, "bader_charges_e": {"N72": -1.98, "H90": 0.43, "Ru96": 0.94, "C97": -0.14, "sum over the atoms from the gas": -0.02}, "gap_eV": {"r²SCAN+rVV10": 2.25, "HSE06-D3(BJ)": 2.93}, "dipole_e_Å": -0.86}, {"state": "intermediate 1", "is": "a minimum", "energy_eV": 0.41, "lengths_Å": {"H90–C97": 2.14, "Ru96–N72": 2.26, "N72–H90": 1.05, "Ru96–C97": 3.64}, "other_bonds_since_the_reactants": "Ru96–C98 parted"}, {"state": "saddle 2", "is": "a saddle", "energy_eV": 0.57, "lengths_Å": {"H90–C97": 1.51, "Ru96–N72": 2.23, "N72–H90": 1.23, "Ru96–C97": 3.35}, "angles_deg": {"N72–H90–C97": 162, "Ru96–C97–H90": 50, "H90–N72–Ru96": 95, "C97–Ru96–N72": 54}, "imaginary_wavenumber_per_cm": 1022, "bonded_neighbours_Å": {"N72": "H90 1.23, Si69 1.77, Si59 1.78, Ru96 2.23", "H90": "N72 1.23", "Ru96": "C111 1.86, C107 1.92, C109 1.92, C100 2.24, C99 2.24, C98 2.44, N72 2.23", "C97": "H102 1.08, H101 1.09, C98 1.40"}, "bader_charges_e": {"N72": -1.98, "H90": 0.39, "Ru96": 1.01, "C97": -0.18, "sum over the atoms from the gas": 0.04}, "gap_eV": {"r²SCAN+rVV10": 2.96, "HSE06-D3(BJ)": 3.66}, "dipole_e_Å": -0.75}, {"state": "the path's end", "is": "a minimum", "energy_eV": -0.38, "lengths_Å": {"H90–C97": 1.09, "Ru96–N72": 2.15, "N72–H90": 2.36, "Ru96–C97": 3.37}, "bonded_neighbours_Å": {"N72": "Si69 1.72, Si59 1.72, Ru96 2.15", "H90": "C97 1.09", "Ru96": "C111 1.88, C107 1.90, C109 1.92, C99 2.25, C98 2.32, C100 2.34, N72 2.15", "C97": "H90 1.09, H101 1.09, H102 1.09, C98 1.49"}, "bader_charges_e": {"N72": -2.09, "H90": 0.06, "Ru96": 1.05, "C97": 0.05, "sum over the atoms from the gas": 0.52}, "gap_eV": {"r²SCAN+rVV10": 3.16, "HSE06-D3(BJ)": 4.16}, "dipole_e_Å": -0.21}, {"state": "the products together on the surface", "bonded_neighbours_Å": {"N72": "Si69 1.71, Si59 1.73, Ru96 2.14", "H90": "C97 1.09", "Ru96": "C111 1.88, C109 1.92, C107 1.92, C100 2.26, C99 2.26, C98 2.29, N72 2.14", "C97": "H101 1.09, H90 1.09, H102 1.09, C98 1.50"}, "bader_charges_e": {"N72": -2.1, "H90": 0.01, "Ru96": 1.06, "C97": 0.04}, "gap_eV": {"r²SCAN+rVV10": 3.37, "HSE06-D3(BJ)": 4.37}, "dipole_e_Å": -0.09}], "vibrations_at_its_top": {"method": "r²SCAN+rVV10, harmonic, with imaginary wavenumbers written as negative", "moving_atoms": "C7H6O3Ru", "zero_point_energy_less_the_reactants_eV": -0.02, "wavenumbers_per_cm": [3240, 3164, 3160, 3128, 3085, 3080, 2101, 2036, 2017, 1570, 1488, 1461, 1407, 1309, 1069, 1011, 998, 973, 965, 906, 833, 805, 773, 683, 658, 586, 559, 549, 520, 499, 479, 459, 457, 438, 431, 416, 393, 371, 173, 134, 112, 101, 94, 93, 83, 67, 55, 51, 27, 16, -56]}, "positions_Å": {"saddle 1": "Si59 -0.10 8.56 12.44; Si69 2.12 9.36 12.85; N72 0.86 8.72 13.91; H90 0.51 9.39 14.62; Ru96 1.11 7.43 16.45; C97 -0.18 10.37 16.30; C98 0.30 9.47 17.22; C99 1.72 9.26 17.48; C100 -0.46 8.32 17.69; H101 -1.24 10.39 16.07; H102 0.44 11.16 15.91; H103 1.98 9.05 18.52; H104 2.43 9.92 16.99; H105 -0.31 8.06 18.73; H106 -1.49 8.24 17.37; C107 2.73 7.01 15.47; O108 3.73 6.71 15.00; C109 -0.11 6.11 15.72; O110 -0.93 5.37 15.43; C111 1.58 6.42 17.90; O112 1.88 5.81 18.82", "the products together on the surface": "Si59 -0.08 8.57 12.49; Si69 2.11 9.36 12.88; N72 0.86 8.82 13.92; H90 -0.54 9.19 18.90; Ru96 0.91 7.95 15.88; C97 0.27 9.83 18.57; C98 0.43 9.84 17.08; C99 -0.67 9.52 16.26; C100 1.71 9.96 16.50; H101 1.19 9.54 19.08; H102 0.04 10.85 18.88; H103 -0.71 9.90 15.24; H104 -1.62 9.30 16.74; H105 1.83 10.42 15.53; H106 2.56 10.06 17.17; C107 2.56 7.12 15.35; O108 3.56 6.65 15.07; C109 -0.29 6.53 15.42; O110 -1.03 5.66 15.34; C111 1.04 7.18 17.59; O112 1.15 6.65 18.60"}, "notes_on_the_results": {"doubts": ["At saddle 1 none of the step's own bonds is clearly forming or breaking: each is either well beyond a bond's length or little changed by the unstable mode, in which C100 moves most. So it's either a very loose saddle or that of another motion on the way, such as a group's turning. Values that rest on it are this path's, and a better path may lie lower."]}}, {"sort": "loss of its CO to the gas", "equation": "Ru(tmm)(CO)₃ → Ru(tmm)(CO)₂* + CO", "reacting_bonds": {"where_the_path's_search_began": "at an N atom bonded to three Si", "bonds_to_form": ["Ru96–N70"], "bonds_to_break": ["Ru96–C107"]}, "outcome": "Three saddles were found on the path.", "values": [{"quantity": "barrier, from the bound molecule to the highest saddle", "eV": {"r²SCAN+rVV10": 1.88, "HSE06-D3(BJ)": 1.99, "optB88-vdW": 1.82, "rev-vdW-DF2": 1.9, "ωB97M-V": 2.1}, "agreement": "The slab's 5 methods with dispersion span 0.28 eV, or 15% of r²SCAN+rVV10's value."}, {"quantity": "energy of the highest saddle, from the reactants apart", "eV": {"r²SCAN+rVV10": 1.21, "HSE06-D3(BJ)": 1.22, "optB88-vdW": 1.0, "rev-vdW-DF2": 1.31, "ωB97M-V": 1.37}, "agreement": "The slab's 5 methods with dispersion agree on the sign, and span 0.37 eV, or 31% of r²SCAN+rVV10's value."}, {"quantity": "reaction energy with all the products on the surface, from the reactants apart", "eV": {"r²SCAN+rVV10": 0.73, "HSE06-D3(BJ)": 0.51, "optB88-vdW": 0.53, "rev-vdW-DF2": 0.81, "ωB97M-V": 0.27}, "agreement": "The slab's 5 methods with dispersion agree on the sign, and span 0.54 eV, or 74% of r²SCAN+rVV10's value."}, {"quantity": "reaction energy with the by-product in the gas, from the reactants apart", "eV": {"r²SCAN+rVV10": 0.9, "HSE06-D3(BJ)": 0.72, "optB88-vdW": 0.76, "rev-vdW-DF2": 0.98, "ωB97M-V": 0.45}, "agreement": "The slab's 5 methods with dispersion agree on the sign, and span 0.53 eV, or 59% of r²SCAN+rVV10's value."}, {"quantity": "desorption energy of the by-product, which includes the surface's relaxation afterwards, with no barrier searched for", "eV": {"r²SCAN+rVV10": 0.17, "HSE06-D3(BJ)": 0.21, "optB88-vdW": 0.23, "rev-vdW-DF2": 0.17, "ωB97M-V": 0.18}, "agreement": "The slab's 5 methods with dispersion agree on the sign, and span 0.06 eV, or 35% of r²SCAN+rVV10's value."}], "notes": ["Where two minima follow each other on the path, the saddle between them wasn't located. They can differ in conformation or in bonding."], "states": [{"state": "saddle 3", "is": "a saddle", "energy_eV": 1.21, "lengths_Å": {"Ru96–N70": 2.98, "Ru96–C107": 2.9}, "angles_deg": {"C107–Ru96–N70": 66}, "imaginary_wavenumber_per_cm": 74, "bonded_neighbours_Å": {"N70": "Si69 1.76, Si71 1.79, Si60 1.80", "Ru96": "C109 1.88, C111 1.90, C98 2.07, C100 2.13, C97 2.25, C99 2.33", "C107": "O108 1.13"}, "bader_charges_e": {"N70": -2.34, "Ru96": 0.83, "C107": 1.11}, "gap_eV": {"r²SCAN+rVV10": 2.78, "HSE06-D3(BJ)": 3.65}, "dipole_e_Å": -0.56}, {"state": "the path's end", "is": "a minimum", "energy_eV": 0.73, "lengths_Å": {"Ru96–N70": 2.38, "Ru96–C107": 5.62}, "bonded_neighbours_Å": {"N70": "Si69 1.77, Si71 1.82, Si60 1.82, Ru96 2.38", "Ru96": "C111 1.89, C109 1.89, C98 2.06, C100 2.16, C99 2.26, C97 2.28, N70 2.38", "C107": "O108 1.12"}, "bader_charges_e": {"N70": -2.31, "Ru96": 0.84, "C107": 1.2}, "gap_eV": {"r²SCAN+rVV10": 3.52, "HSE06-D3(BJ)": 4.34}, "dipole_e_Å": -0.8}, {"state": "the surface after the step", "is": "a minimum", "lengths_Å": {"Ru96–N70": 2.38}, "bonded_neighbours_Å": {"N70": "Si69 1.77, Si60 1.82, Si71 1.82, Ru96 2.38", "Ru96": "C111 1.89, C109 1.89, C98 2.06, C100 2.16, C99 2.26, C97 2.28, N70 2.38"}, "bader_charges_e": {"N70": -2.31, "Ru96": 0.84}, "gap_eV": {"r²SCAN+rVV10": 3.51, "HSE06-D3(BJ)": 4.32}, "band_edges_from_the_vacuum_eV": {"r²SCAN+rVV10": {"highest_filled": -6.07, "lowest_empty": -2.56}, "HSE06-D3(BJ)": {"highest_filled": -6.62, "lowest_empty": -2.29}}, "dipole_e_Å": -0.83}]}, {"sort": "a reaction in which the face's Si–N bond parts", "equation": "Ru(tmm)(CO)₃ → RuC₇H₆O₃*, with new covalent bonds", "reacting_bonds": {"where_the_path's_search_began": "as in a pose that reacted while it was relaxed", "bonds_to_form": ["O110–Si69", "C109–N72"], "bonds_to_break": ["Si69–N72"]}, "outcome": "One saddle was found on the path.", "values": [{"quantity": "barrier, from the bound molecule to the highest saddle", "eV": {"r²SCAN+rVV10": 1.99, "HSE06-D3(BJ)": 2.05, "optB88-vdW": 2.01, "rev-vdW-DF2": 1.9, "ωB97M-V": 2.23}, "agreement": "The slab's 5 methods with dispersion span 0.33 eV, or 17% of r²SCAN+rVV10's value."}, {"quantity": "energy of the highest saddle, from the reactants apart", "eV": {"r²SCAN+rVV10": 1.31, "HSE06-D3(BJ)": 1.28, "optB88-vdW": 1.19, "rev-vdW-DF2": 1.3, "ωB97M-V": 1.5}, "agreement": "The slab's 5 methods with dispersion agree on the sign, and span 0.31 eV, or 24% of r²SCAN+rVV10's value."}, {"quantity": "reaction energy with all the products on the surface, from the reactants apart", "eV": {"r²SCAN+rVV10": -0.21, "HSE06-D3(BJ)": -0.29, "optB88-vdW": -0.19, "rev-vdW-DF2": -0.05, "ωB97M-V": -0.07}, "agreement": "The slab's 5 methods with dispersion agree on the sign, and span 0.24 eV, or 114% of r²SCAN+rVV10's value."}], "notes": ["Where two minima follow each other on the path, the saddle between them wasn't located. They can differ in conformation or in bonding."], "states": [{"state": "the saddle", "is": "a saddle", "energy_eV": 1.31, "lengths_Å": {"O110–Si69": 2.06, "C109–N72": 1.71, "Si69–N72": 1.86}, "angles_deg": {"N72–Si69–O110": 70, "Si69–N72–C109": 89}, "imaginary_wavenumber_per_cm": 275, "bonded_neighbours_Å": {"Si69": "N57 1.78, N70 1.78, N50 1.78, N72 1.86, O110 2.06, Si59 2.52", "N72": "H90 1.02, C109 1.71, Si59 1.79, Si69 1.86", "C109": "O110 1.24, N72 1.71, Ru96 1.96", "O110": "C109 1.24, Si69 2.06"}, "bader_charges_e": {"Si69": 3.18, "N72": -1.7, "C109": 0.92, "O110": -1.31, "sum over the atoms from the gas": -0.35}, "gap_eV": {"r²SCAN+rVV10": 3.59, "HSE06-D3(BJ)": 4.24}, "dipole_e_Å": -0.92}, {"state": "the path's end", "is": "a minimum", "energy_eV": -0.21, "lengths_Å": {"O110–Si69": 1.65, "C109–N72": 1.34, "Si69–N72": 3.04}, "bonded_neighbours_Å": {"Si69": "O110 1.65, N50 1.72, N70 1.74, N57 1.76", "N72": "H90 1.01, C109 1.34, Si59 1.76", "C109": "N72 1.34, O110 1.35, Ru96 2.00", "O110": "C109 1.35, Si69 1.65"}, "bader_charges_e": {"Si69": 3.23, "N72": -1.61, "C109": 1.07, "O110": -1.45, "sum over the atoms from the gas": -0.48}, "gap_eV": {"r²SCAN+rVV10": 2.98, "HSE06-D3(BJ)": 3.56}, "dipole_e_Å": -1.26}]}], "rates": {"about": "Rates are by transition-state theory, from each named method's energies on r²SCAN+rVV10's structures, with a value for each temperature. The spread is the range of the methods' logarithms. rev-vdW-DF2 and optB88-vdW are close kin, so their agreement shows little. Gases are ideal, with their translation, rigid rotation, symmetry number and spin. Calculated vibrations are r²SCAN+rVV10's harmonic ones, of the whole molecule and of the surface's light atoms that it engages. A small imaginary one counts as real, and any under 50 cm⁻¹ is raised to that. Estimated vibrations come from a rule of ours, which turns a gas's rigid motions into soft vibrations and is fitted to calculated ones, so their prefactors are only typical ones. On 919 calculated states, most of them outside that fit, it misses the free energy's thermal part by 12% on average (about 13-fold in a rate at 280 °C), and by far more with bulky ligands, so it's shifted to match a like calculated state where there is one. Every site is taken to cover 0.2 nm², to match the calculated one, to ignore its neighbours and to trap each molecule that strikes it while it's empty. Desorption follows from that by detailed balance. “At once” marks a constant over kT/h, about 10¹³ s⁻¹, where this theory fails and no spread is given. A reaction's rate is how fast an unreacted site is converted for good, if that were its only reaction. A product can fall back until its by-product leaves, or until a further step uses it up, which is assumed to take a second. Only the time that a site spends unreacted is counted, so a rate can exceed that step's. The rate includes the wait for a molecule, so it can't exceed the collisions, and methods that all reach that limit may still differ on the barrier. Tunnelling, other conformers and a weakly bound molecule's free gliding are left out, so the spread isn't the whole error. These are single steps on an ideal face, and not rates of growth.", "celsius": [150, 250, 350, 450], "gas_pressure_Pa": 10, "log10_collisions_with_a_site_per_second": [4.2, 4.2, 4.1, 4.1], "the_whole_molecule": {"vibrations": "calculated", "entropy_of_adsorption_J_per_mol_K_at_250_C_and_1_bar": -175, "desorption": {"log10_prefactor_per_second_at_250_C": 17.1, "arrhenius_activation_energy_eV_at_250_C": {"r²SCAN+rVV10": 0.56, "rev-vdW-DF2": 0.48, "optB88-vdW": 0.7, "HSE06-D3(BJ)": 0.66, "ωB97M-V": 0.62}, "log10_rate_constant_per_second": {"r²SCAN+rVV10": [10.4, 11.7, 12.5, 13.1], "rev-vdW-DF2": [11.4, 12.5, "at once", "at once"], "optB88-vdW": [8.7, 10.3, 11.4, 12.1], "HSE06-D3(BJ)": [9.3, 10.8, 11.8, 12.5], "ωB97M-V": [9.7, 11.2, 12.1, 12.8], "spread": [2.7, 2.2, null, null]}}, "log10_share_of_sites_taken_if_it_did_not_react": {"r²SCAN+rVV10": [-6.2, -7.5, -8.4, -9.0], "rev-vdW-DF2": [-7.2, -8.3, -9.1, -9.6], "optB88-vdW": [-4.5, -6.1, -7.3, -8.0], "HSE06-D3(BJ)": [-5.0, -6.6, -7.6, -8.4], "ωB97M-V": [-5.5, -7.0, -8.0, -8.6], "spread": [2.7, 2.2, 1.8, 1.6]}}, "reactions": [{"equation": "N–H* + Ru(tmm)(CO)₃ → N–Ru(CO)₃(tmm·H)*", "note": "By r²SCAN+rVV10 at 350 °C its product mostly falls back, so its rate rests on the assumed further step, and would be higher if that is quicker.", "vibrations": "calculated", "over_its_transition_state_from_the_bound_molecule": {"log10_prefactor_per_second_at_250_C": 12.4, "arrhenius_activation_energy_eV_at_250_C": {"r²SCAN+rVV10": 1.42, "rev-vdW-DF2": 1.38, "optB88-vdW": 1.36, "HSE06-D3(BJ)": 1.49, "ωB97M-V": 1.64}, "log10_rate_constant_per_second": {"r²SCAN+rVV10": [-4.4, -1.2, 1.0, 2.6], "rev-vdW-DF2": [-4.0, -0.8, 1.3, 2.9], "optB88-vdW": [-3.7, -0.6, 1.5, 3.0], "HSE06-D3(BJ)": [-5.3, -1.9, 0.4, 2.0], "ωB97M-V": [-7.1, -3.4, -0.8, 1.0], "spread": [3.4, 2.8, 2.3, 2.0]}}, "log10_reverse_rate_constant_per_second": {"r²SCAN+rVV10": [-3.2, -0.1, 2.1, 3.6], "rev-vdW-DF2": [-2.1, 0.8, 2.8, 4.2], "optB88-vdW": [-2.1, 0.8, 2.8, 4.2], "HSE06-D3(BJ)": [-3.7, -0.5, 1.7, 3.3], "ωB97M-V": [-6.4, -2.7, -0.1, 1.7], "spread": [4.3, 3.5, 2.9, 2.5]}, "log10_rate_of_first_reaching_its_product_per_site_per_second": {"r²SCAN+rVV10": [-10.6, -8.7, -7.4, -6.5], "rev-vdW-DF2": [-11.1, -9.1, -7.8, -6.8], "optB88-vdW": [-8.2, -6.8, -5.8, -5.0], "HSE06-D3(BJ)": [-10.4, -8.5, -7.3, -6.3], "ωB97M-V": [-12.6, -10.3, -8.8, -7.6], "spread": [4.4, 3.5, 3.0, 2.6]}, "log10_rate_per_site_per_second_if_it_were_the_only_reaction": {"r²SCAN+rVV10": [-10.6, -9.0, -9.5, -10.1], "rev-vdW-DF2": [-11.1, -10.0, -10.5, -11.0], "optB88-vdW": [-8.2, -7.6, -8.5, -9.3], "HSE06-D3(BJ)": [-10.4, -8.7, -9.0, -9.6], "ωB97M-V": [-12.6, -10.3, -9.0, -9.4], "spread": [4.4, 2.7, 2.0, 1.7]}}, {"equation": "Ru(tmm)(CO)₃ → Ru(tmm)(CO)₂* + CO", "vibrations": "calculated and estimated", "over_its_transition_state_from_the_bound_molecule": {"log10_prefactor_per_second_at_250_C": 13.3, "arrhenius_activation_energy_eV_at_250_C": {"r²SCAN+rVV10": 1.87, "rev-vdW-DF2": 1.88, "optB88-vdW": 1.8, "HSE06-D3(BJ)": 1.97, "ωB97M-V": 2.08}, "log10_rate_constant_per_second": {"r²SCAN+rVV10": [-8.9, -4.7, -1.8, 0.3], "rev-vdW-DF2": [-9.1, -4.8, -1.9, 0.2], "optB88-vdW": [-8.2, -4.1, -1.3, 0.7], "HSE06-D3(BJ)": [-10.2, -5.7, -2.7, -0.4], "ωB97M-V": [-11.5, -6.8, -3.5, -1.2], "spread": [3.3, 2.7, 2.2, 1.9]}}, "log10_reverse_rate_constant_per_second": {"r²SCAN+rVV10": [6.9, 8.1, 8.9, 9.5], "rev-vdW-DF2": [6.7, 7.9, 8.7, 9.3], "optB88-vdW": [6.9, 8.1, 8.9, 9.5], "HSE06-D3(BJ)": [4.1, 5.8, 7.0, 7.8], "ωB97M-V": [-0.6, 2.0, 3.8, 5.1], "spread": [7.5, 6.1, 5.1, 4.4]}, "desorption_of_its_by_product": {"log10_prefactor_per_second_at_250_C": 13.3, "arrhenius_activation_energy_eV_at_250_C": {"r²SCAN+rVV10": 0.13, "rev-vdW-DF2": 0.13, "optB88-vdW": 0.19, "HSE06-D3(BJ)": 0.17, "ωB97M-V": 0.14}, "log10_rate_constant_per_second": {"r²SCAN+rVV10": [11.7, 12.1, 12.2, 12.4], "rev-vdW-DF2": [11.7, 12.0, 12.2, 12.4], "optB88-vdW": [11.1, 11.5, 11.8, 12.0], "HSE06-D3(BJ)": [11.2, 11.6, 11.9, 12.1], "ωB97M-V": [11.6, 11.9, 12.2, 12.3], "spread": [0.6, 0.6, 0.4, 0.4]}}, "log10_chance_that_a_colliding_molecule_reacts_before_it_leaves": {"r²SCAN+rVV10": [-19.3, -16.4, -14.3, -12.8], "rev-vdW-DF2": [-20.5, -17.3, -15.1, -13.5], "optB88-vdW": [-16.9, -14.4, -12.7, -11.4], "HSE06-D3(BJ)": [-19.5, -16.5, -14.4, -12.9], "ωB97M-V": [-21.2, -17.9, -15.6, -14.0], "spread": [4.3, 3.5, 2.9, 2.6]}, "log10_rate_per_site_per_second_if_it_were_the_only_reaction": {"r²SCAN+rVV10": [-15.1, -12.2, -10.2, -8.7], "rev-vdW-DF2": [-16.3, -13.1, -11.0, -9.4], "optB88-vdW": [-12.7, -10.2, -8.5, -7.3], "HSE06-D3(BJ)": [-15.2, -12.3, -10.3, -8.8], "ωB97M-V": [-17.0, -13.7, -11.5, -9.8], "spread": [4.3, 3.5, 3.0, 2.5]}}, {"equation": "Ru(tmm)(CO)₃ → RuC₇H₆O₃*, with new covalent bonds", "note": "By r²SCAN+rVV10 at 350 °C its product mostly falls back, so its rate rests on the assumed further step, and would be higher if that is quicker.", "vibrations": "calculated and estimated", "over_its_transition_state_from_the_bound_molecule": {"log10_prefactor_per_second_at_250_C": 12.4, "log10_rate_constant_per_second": {"r²SCAN+rVV10": [-10.9, -6.4, -3.4, -1.2], "rev-vdW-DF2": [-9.8, -5.5, -2.6, -0.5], "optB88-vdW": [-11.1, -6.6, -3.5, -1.3], "HSE06-D3(BJ)": [-11.6, -7.0, -3.9, -1.6], "ωB97M-V": [-13.8, -8.8, -5.4, -2.9], "spread": [4.0, 3.3, 2.8, 2.4]}}, "log10_rate_per_site_per_second_if_it_were_the_only_reaction": {"r²SCAN+rVV10": [-17.0, -13.9, -12.7, -12.8], "rev-vdW-DF2": [-16.9, -14.3, -14.0, -13.9], "optB88-vdW": [-15.6, -13.0, -12.9, -13.0], "HSE06-D3(BJ)": [-16.6, -13.6, -12.2, -12.2], "ωB97M-V": [-19.3, -15.8, -14.0, -13.8], "spread": [3.7, 2.8, 1.8, 1.7]}}]}, "run_times": ["placing of the adsorbate's starts, by geometry alone: 5 s on 4 vCPUs (Intel Xeon).", "relaxations with a learned potential, and not DFT, 2 runs (112 atoms): 1 to 35 s each on one shared H100.", "anneals by molecular dynamics, and relaxations with a learned potential, and not DFT, 4 runs (110 to 112 atoms): 35 to 81 s each on one shared H100.", "search for poses with the learned potential PET-MAD-S 1.6.0 and D3 (112 atoms): 2,294 s on 16 vCPUs (AMD EPYC).", "r²SCAN+rVV10 relaxation, with the learned potential PET-MAD choosing the steps, 14 runs (95 to 112 atoms): 31 to 172 s each on 16 vCPUs (AMD EPYC, Intel Xeon).", "r²SCAN+rVV10 single point, with a search for lower electronic states, 26 runs (95 to 112 atoms): 42 to 373 s each on 16 vCPUs (AMD EPYC, Intel Xeon).", "r²SCAN+rVV10 relaxation of a molecule in the DFT code, with the learned potential PET-MAD choosing the steps, 2 runs (2 to 17 atoms): 47 to 77 s each on 8 vCPUs (AMD EPYC, Intel Xeon).", "r²SCAN+rVV10 single point of a molecule in the DFT code, with a search for lower electronic states, 2 runs (2 to 17 atoms): 14 to 88 s each on 8 vCPUs (AMD EPYC).", "search for the step's paths with the learned potential PET-MAD and D3(BJ), 2 runs (112 atoms): 5,772 to 6,941 s each on 16 vCPUs (AMD EPYC).", "first guesses at the step's saddles with the learned potential PET-MAD and D3(BJ), 2 runs (112 atoms): 458 to 647 s each on 16 vCPUs (AMD EPYC, Intel Xeon).", "searches for saddles and their ends with a learned potential, and not DFT, 6 runs (112 atoms): 19 to 336 s each on one shared H100.", "turning groups about their bonds, with no energies, 2 runs: 2 to 3 s each on 4 vCPUs (AMD EPYC).", "checks of the proposed structures with the learned potential PET-MAD and D3(BJ), 2 runs (112 atoms): 149 to 261 s each on 8 vCPUs (AMD EPYC, Intel Xeon).", "r²SCAN+rVV10 search for saddles and their ends in the DFT code, with the learned potential PET-MAD choosing the steps, 3 runs (112 atoms): 842 to 1,965 s each on 32 vCPUs (AMD EPYC).", "rev-vdW-DF2 single point of a molecule in the DFT code, with a search for lower electronic states, 2 runs (2 to 17 atoms): 15 to 53 s each on 8 vCPUs (AMD EPYC, Intel Xeon).", "optB88-vdW single point of a molecule in the DFT code, with a search for lower electronic states, 2 runs (2 to 17 atoms): 16 to 62 s each on 8 vCPUs (AMD EPYC, Intel Xeon).", "HSE06-D3(BJ) single point of a molecule in the DFT code, with a search for lower electronic states (17 atoms): 12 s on one H100.", "ωB97M-V single point of a molecule in the DFT code, with a search for lower electronic states (17 atoms): 21 s on one H100.", "rev-vdW-DF2 single point, with a search for lower electronic states, 3 runs (95 to 112 atoms): 48 to 125 s each on 16 vCPUs (AMD EPYC, Intel Xeon).", "optB88-vdW single point, with a search for lower electronic states, 3 runs (95 to 112 atoms): 39 to 97 s each on 16 vCPUs (AMD EPYC, Intel Xeon).", "HSE06-D3(BJ) single point, with a search for lower electronic states, 3 runs (95 to 112 atoms): 106 to 384 s each on 16 vCPUs (AMD EPYC, Intel Xeon).", "ωB97M-V single point, with a search for lower electronic states, 3 runs (95 to 112 atoms): 433 to 1,123 s each on 16 vCPUs (AMD EPYC, Intel Xeon).", "rev-vdW-DF2 single points on 4 structures in the DFT code, with a search for lower electronic states (112 atoms): 443 s on 16 vCPUs (Intel Xeon).", "optB88-vdW single points on 4 structures in the DFT code, with a search for lower electronic states (112 atoms): 545 s on 16 vCPUs (Intel Xeon).", "HSE06-D3(BJ) single points on 4 structures in the DFT code, with a search for lower electronic states (112 atoms): 3,961 s on 16 vCPUs (Intel Xeon).", "ωB97M-V single points on 4 structures in the DFT code, with a search for lower electronic states (112 atoms): 4,005 s on 16 vCPUs (Intel Xeon).", "r²SCAN+rVV10 search for saddles and their ends in the DFT code, with the learned potential PET-MAD choosing the steps, 2 runs (112 atoms): 754 to 1,429 s each on 16 vCPUs (Intel Xeon).", "HSE06-D3(BJ) single point of a molecule in the DFT code, with a search for lower electronic states (2 atoms): 16 s on 8 vCPUs (AMD EPYC).", "ωB97M-V single point of a molecule in the DFT code, with a search for lower electronic states (2 atoms): 31 s on 8 vCPUs (AMD EPYC).", "rev-vdW-DF2 single points on 6 structures in the DFT code, with a search for lower electronic states (112 atoms): 289 s on 16 vCPUs (AMD EPYC).", "optB88-vdW single points on 6 structures in the DFT code, with a search for lower electronic states (112 atoms): 301 s on 16 vCPUs (AMD EPYC).", "HSE06-D3(BJ) single points on 6 structures in the DFT code, with a search for lower electronic states (112 atoms): 1,300 s on 16 vCPUs (AMD EPYC).", "ωB97M-V single points on 6 structures in the DFT code, with a search for lower electronic states (112 atoms): 4,166 s on 16 vCPUs (AMD EPYC).", "rev-vdW-DF2 single points on 3 structures in the DFT code, with a search for lower electronic states (112 atoms): 269 s on 16 vCPUs (Intel Xeon).", "optB88-vdW single points on 3 structures in the DFT code, with a search for lower electronic states (112 atoms): 117 s on 16 vCPUs (AMD EPYC).", "HSE06-D3(BJ) single points on 3 structures in the DFT code, with a search for lower electronic states (112 atoms): 404 s on 16 vCPUs (AMD EPYC).", "ωB97M-V single points on 3 structures in the DFT code, with a search for lower electronic states (112 atoms): 2,970 s on 16 vCPUs (AMD EPYC).", "r²SCAN+rVV10 force constants by finite differences in the DFT code, 11 runs (95 to 112 atoms): 87 to 1,993 s each on 16 vCPUs (AMD EPYC, Intel Xeon).", "r²SCAN+rVV10 force constants by finite differences in the DFT code (17 atoms): 1,204 s on 8 vCPUs (Intel Xeon)."]}